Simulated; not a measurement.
{"formula": "Na3ZnF6", "space_group": "P2_1/c", "property": "electric field gradients and quadrupole couplings", "method": {"name": "r²SCAN", "program": "dft", "known_error": "In our tests on 74 crystals, none a known magnet or with a U, 83 quadrupole couplings lay typically 10% from the measured ones, but small ones can be far off, and in four salts with nearly degenerate d orbitals Fe's Mössbauer splittings were mostly 1.6 to 3 times too large."}, "notes": ["The gradients are for atoms at rest. Vzz is the tensor's principal value of largest size. A coupling is the size of eQVzz/h, for the isotope's tabulated quadrupole moment Q (Stone, IAEA, INDC(NDS)-0833, 2021). A site's number counts its element's sites in the structure's order.", "The gradients are those of the magnetic state, whose order, uneven filling of the orbitals or slight distortion can give a site a gradient or an asymmetry that the structure's symmetry forbids. Where it makes a site's atoms differ, the largest is given. An NQR line leaves out the hyperfine field of that order, which would split it.", "The remaining notes are on the crystal's structure and ground state.", "r²SCAN can choose the wrong magnetic order, or give one to a crystal that really has none."], "caution": "Some of these results are doubtful; see the notes after them.", "values": {"sites": {"Na1": {"Vzz_1e21_V_per_m2": -0.72, "asymmetry": 0.92, "Vzz_axis": "at 15° to its shortest bond (to F)", "isotope": "23Na", "quadrupole_coupling_size_MHz": 1.8, "highest_NQR_line_MHz": 1.02}, "Na2": {"Vzz_1e21_V_per_m2": 0.8, "asymmetry": 0.87, "Vzz_axis": "at 75° to its shortest bond (to F)", "isotope": "23Na", "quadrupole_coupling_size_MHz": 2.01, "highest_NQR_line_MHz": 1.12}, "Zn": {"Vzz_1e21_V_per_m2": 11.1, "asymmetry": 0.6, "isotope": "67Zn", "quadrupole_coupling_size_MHz": 32.8, "highest_NQR_line_MHz": 9.26}, "F1": {"Vzz_1e21_V_per_m2": 16.7, "asymmetry": 0.04}, "F2": {"Vzz_1e21_V_per_m2": 7.58, "asymmetry": 0.08}, "F3": {"Vzz_1e21_V_per_m2": 11.4, "asymmetry": 0.07}}}, "structure": {"cell": {"a": 5.389, "b": 5.756, "c": 9.538, "beta": 124.43}, "sites": [["Na", "2a", 0, 0, 0], ["Na", "4e", 0.2261, 0.0681, 0.7492], ["Zn", "2d", 0.5, 0, 0.5], ["F", "4e", 0.1667, 0.1741, 0.4479], ["F", "4e", 0.2445, 0.7149, 0.422], ["F", "4e", 0.3966, 0.0576, 0.2718]], "relaxed_in": "r²SCAN", "starting_structure": "a calculated one from the Alexandria database"}, "ground_state": {"method": "r²SCAN", "program": "dft", "energy_above_hull_meV_per_atom": 0, "magnetic_order": "ferromagnetic", "kind_of_order_is_decided_in_this_method": false}, "notes_on_the_results": {"notes": ["Where the asymmetry is near 1, Vzz's sign and axis say little.", "The remaining notes are on the crystal's structure and ground state.", "The magnetic order is undecided, since the lowest states are too close to rank with confidence.", "In r²SCAN, a gap as narrow as this crystal's is often half the real one, or less."]}, "run_times": {"this_property": ["r²SCAN single point with electric field gradients, 2 runs (20 atoms, spin-polarised): 55 s (378 k-points) and 2.2 min (756 k-points) on 16 vCPUs (Intel Xeon)."]}}